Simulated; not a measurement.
{"formula": "InSb", "space_group": "P4_2/mnm", "property": "Bader charges", "method": {"name": "r²SCAN+rVV10, with Bader's analysis of the density", "program": "our DFT code", "known_error": "In our tests on over 100 crystals, our DFT code's and VASP's mean charges of an element differed by 0.01 e in the median, and by about 0.3 e at most, in perchlorates, where our DFT code's match a calculation with all the electrons."}, "notes": ["A Bader charge is not an oxidation state: in a salt it's usually smaller, and in an alloy it also counts how the atoms share the space.", "Our own script averages the atoms' charges, and gives any maximum of the density on a bond between two like atoms of a non-metal or metalloid to those atoms.", "The values leave out spin–orbit coupling.", "The remaining notes are on the crystal's structure and ground state.", "With spin–orbit coupling a gap in r²SCAN+rVV10 is usually too narrow, so it needn't be nearer the real one than the gap without."], "caution": "The crystal's structure or ground state is in some doubt; see the notes after the results.", "structure": {"cell": {"a": 7.958, "c": 4.626}, "sites": [["In", "4f", 0.1761, 0.1761, 0], ["Sb", "4g", 0.1822, 0.8178, 0]], "relaxed_in": "r²SCAN+rVV10", "starting_structure": "a calculated one from the Alexandria database"}, "values": {"mean_charges_e": {"In": 0.54, "Sb": -0.54}, "mean_basin_volumes_Å3": {"In": 28.6, "Sb": 44.4}}, "ground_state": {"method": "r²SCAN+rVV10", "program": "our DFT code", "energy_above_hull_meV_per_atom": 79, "magnetic_order": "none"}, "notes_on_the_results": {"notes": ["The remaining notes are on the crystal's structure and ground state.", "The crystal lies 79 meV per atom above another structure of this formula, a measured one (COD 9008853) in space group F-43m.", "In r²SCAN+rVV10, a gap as narrow as this crystal's is often half the real one, or less."]}, "run_times": {"this_property": ["Our DFT code, r²SCAN+rVV10 single point with Bader charges (8 atoms, 128 k-points): 28 s on 4 vCPUs (AMD EPYC)."]}}